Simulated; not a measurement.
{"formula": "SnNbS2", "space_group": "P6_3/mmc", "property": "surface energy and work function", "of": {"face": "(1 0 -1 1)", "terminations": ["half a plane of S, with Sn at 0.46 Å beneath it as cut", "half a plane of S, with S at 0.51 Å and Nb at 0.73 Å beneath it as cut"]}, "method": {"name": "r²SCAN on a slab", "program": "dft", "known_error": "In our r²SCAN tests, work functions were 0.2 eV too low on average and up to 0.7 (37 faces of 16 crystals), and five elements' mean surface energies within 21% of measurement; compounds' are untested."}, "notes": ["The surface stress is rough: in our test on one face of a metal, it went from 0.8 to 1.9 N/m with the mesh and the thickness.", "The cut leaves half of one plane on each side, and a face that ends in a whole plane can have very different values.", "The cut breaks 7.6 Nb–S (2.48 Å), 6.8 Nb–Nb (3.34 Å) and 0.8 Sn–S (2.81 Å) bonds per nm², besides 6.8 Sn–Sn (3.34 Å) contacts, for the two new faces together.", "The slab's two sides differ, so its energy and stress are their means, and any pair of numbers is in the order of the terminations.", "The slab is bare and stoichiometric. A learned potential (PET-OMat) chose its cut and starting positions, from which r²SCAN relaxed it, with its middle held. A reconstruction may have been missed, and no other thickness was tried.", "The values leave out spin–orbit coupling."], "caution": "Some of these results are doubtful; see the notes after them.", "structure": {"cell": {"a": 3.345, "c": 17.426}, "sites": [["Sn", "2a", 0, 0, 0], ["Nb", "2c", "1/3", "2/3", 0.25], ["S", "4e", 0, 0, 0.161]], "relaxed_in": "r²SCAN", "starting_structure": "a measured one from the Crystallography Open Database", "slab": {"atoms": 64, "thickness_A": 11.4, "surface_cell": {"a": 6.69, "b": 17.74, "gamma": 84.6}}}, "values": {"mean_surface_energy_J_per_m2": 0.91, "work_function_eV": [4.8, 4.44], "mean_tensile_surface_stress_averaged_over_directions_N_per_m": 0.2, "outer_atoms_move_out_from_slab_middle_A": [{"S": 0.12}, {"S": -0.12}]}, "ground_state": {"method": "r²SCAN", "program": "dft", "energy_above_hull_meV_per_atom": 0, "magnetic_order": "none"}, "notes_on_the_results": {"notes": ["Relaxing forms new Nb–S bonds of 2.40 Å in place of severed ones.", "It moves S atoms by up to 2.2 Å, so the values are of a face that has rearranged, and may no longer end as it was cut.", "The final run, on a finer mesh than the relaxation's, leaves forces of up to 0.13 eV/Å, so the moves are rough.", "Another cut of this face gives 1.05 J/m², as the mean of its two sides.", "Another cut of this face gives 1.05 J/m²."]}, "run_times": {"this_property": ["The learned potential PET-OMat, first guess at the structure, which DFT may not use (8 atoms): 10 s on 4 vCPUs (Intel Xeon).", "The learned potential PET-OMat, screening and relaxations of candidate slabs, 3 runs (at most 112 atoms): from 53 s (1 face) to 4.3 min (13 faces) on 16 vCPUs (AMD EPYC), summing to 6.7 min.", "r²SCAN relaxation in a fixed cell (8 atoms, 121 k-points, cell with vacuum, 4 steps): 21 s on 4 vCPUs (AMD EPYC).", "r²SCAN relaxation in a fixed cell, 4 runs (cell with vacuum): from 35 s (32 atoms, 33 k-points, 6 steps) to 7.0 min (64 atoms, 18 k-points, 14 steps) on 16 vCPUs (AMD EPYC), summing to 12 min.", "r²SCAN single point, 4 runs (8 atoms): from 18 s (289 k-points, cell with vacuum) to 2.0 min (1,564 k-points) on 4 vCPUs (AMD EPYC), summing to 4.0 min.", "r²SCAN single point, 6 runs: from 46 s (16 atoms, 828 k-points) to 3.7 min (64 atoms, 36 k-points, cell with vacuum) on 16 vCPUs (AMD EPYC), summing to 9.7 min.", "Together these used 7.9 vCPU-hours.", "These runs were for 5 cuts of its faces together."]}}